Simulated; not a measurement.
{"material": "amorphous SiO₂/largely crystalline HfO₂ with an oxide layer of 50% Be and 50% Nb, at 10.9×10¹⁴ cations/cm²", "family": "thinner and thicker dipole layers between amorphous silica and largely crystalline hafnia", "design": {"dopant": "Nb", "codopant": "Be", "share": 50, "cations": 12}, "added_cations_1e14_per_cm2": {"Be": 5.44, "Nb": 5.44}, "method": "Learned potentials made this structure. NEP89 quenched the two films, and PET-MAD relaxed them, and then, with every mass set to 25 u, melted the middle of the stack at 5000 K, held it at 3200 K for 4.5 ps, cooled it to 1400 K in 9 ps and then to 100 K, and relaxed it. r²SCAN at 500 eV (PAW, Γ point, dipole correction) then relaxed it for up to 12 steps, towards 0.12 eV/Å. Atoms tagged 0 stayed where the potentials put them, and those tagged 2 moved as one body. The undoped stacks' and crystalline oxides' values were calculated beforehand in the DFT code, with the same PAW files. A threshold shift is the vacuum step of a blank, which is the same stack with a layer of HfO₂, less this stack's. The blank's layer has as many cations as this one. What HSE06 adds to the blank is taken from a blank with eight. No cell was tested for whether bonds still join the silica to the hafnia.", "check_against_measurements": "At this dose the method failed its check. With La, Al and Y, mean shifts from the blank were 0.37 V off, where predicting no shift gives 0.29, though the three came out in the measured order. From the stack with no layer, which wasn't the check's zero, they were 0.20 V off. The measured values were interpolated or scaled from other doses, and the other elements and quantities are unchecked at this one. No measured shift was compared for Be. No measured shift was compared for Nb.", "limits": "There is no silicon channel, gate metal or fixed charge, and the layer was put at the interface by hand. The potentials have no explicit long-range electrostatics. PET-MAD's energies favour large dipoles more than r²SCAN's do, so it probably exaggerates differences between layers. The slab's free faces can set its gap. The melt's height is fixed by an assumed volume for each oxide, which the added thickness mostly repeats.", "note": "This is one small glass. Its step scatters from glass to glass by 0.6 to 1.2 V, depending on the layer, so only the mean of many is a prediction. A state's shares are as the DFT code divides it among the atoms, and another division would give other shares.", "zero_of_the_shifts": "The blank only adds HfO₂ to HfO₂, which should shift nothing, yet its vacuum step lies 0.41 ± 0.05 V from that of the stack with no layer, for an unknown cause. So the zero of these shifts is unsure by about that much, and those from the blank were mostly more negative than the measured ones. This layer's mean shift is negative from the blank and positive from the stack with no layer, so the calculation doesn't show which way it moves a threshold.", "threshold_shift_of_all_cells_V": {"mean": -0.128, "standard_error": 0.07, "cells": 126, "mean_from_the_stack_with_no_layer": 0.292}, "r2SCAN": {"vacuum_step_hafnia_less_silica_eV": -2.229, "slab_gap_eV": 2.736, "highest_filled_state_shares": {"O": 0.95, "Si": 0.03, "Hf": 0.0, "Be": 0.02, "Nb": 0.01}, "lowest_empty_state_shares": {"O": 0.3, "Si": 0.0, "Hf": 0.06, "Be": 0.0, "Nb": 0.64}, "threshold_shift_V": 0.573, "largest_force_left_eV_per_angstrom": 0.076, "dopants": {"Be": {"effective_coordination_number": 3.03, "oxygen_bond_angstrom": 1.551, "share_of_its_oxygens_on_Si": 0.5, "share_of_its_oxygens_on_Hf": 0.21}, "Nb": {"effective_coordination_number": 4.44, "oxygen_bond_angstrom": 1.903, "share_of_its_oxygens_on_Si": 0.36, "share_of_its_oxygens_on_Hf": 0.46}}, "Si_O_Si_bridges": 40, "oxygens_on_one_Si": 16, "O_O_bonds": 0}, "structure_from_the_learned_potentials": {"cell_angstrom": [10.5, 10.5, 30.0], "elements": "O Si O O Si O O O O O O O Si Si O O Si Si O O Si O O O O O O Si Si O Si Si O Si Si Si O Si O O O Si Si O O O O O Si Si O O Si Si O O O O O O Si O O O O Si O O O O Si O O O O Hf O O Hf O O O O O O O Hf O O O O O O Hf O O O O Hf O O O Hf Hf O O Hf Hf O O O O O O O O Hf O Hf O Hf Hf O Hf O Hf O Hf O Hf Hf O Hf O O Hf O Hf Hf O O Hf O Hf O Be O O O O O O Be O O O O O Be O Be Nb Nb O Nb O Nb Be O O O Nb O O Nb O Be", "tags": "111010100010011100000100100111111011000101011111000100100001010010110010122222112211112221212122112212111122211111121222122221212111212122211211111111111111111111111111111111111", "positions_angstrom": [[2.388, 5.473, 10.261], [1.712, 5.636, 11.757], [10.378, 1.811, 11.014], [10.174, 3.996, 5.327], [5.083, 3.396, 14.036], [6.128, 1.006, 5.805], [5.51, 1.459, 10.195], [4.032, 7.667, 8.428], [0.287, 7.834, 7.643], [8.171, 8.088, 7.992], [3.26, 1.224, 11.689], [9.475, 1.37, 5.718], [5.433, 10.312, 6.699], [2.961, 4.113, 9.566], [9.968, 8.611, 9.964], [8.895, 10.388, 11.93], [9.619, 8.668, 8.393], [2.504, 10.096, 6.961], [2.319, 4.42, 5.705], [2.261, 8.677, 6.159], [0.765, 8.012, 6.098], [6.894, 6.84, 10.064], [1.303, 0.606, 6.588], [10.314, 9.224, 5.488], [8.127, 7.647, 12.161], [5.412, 8.695, 6.382], [7.575, 3.194, 5.629], [9.914, 3.479, 15.887], [5.07, 9.019, 11.886], [4.136, 3.569, 10.505], [6.769, 6.724, 11.684], [8.827, 1.297, 11.214], [10.051, 4.183, 9.943], [4.936, 7.294, 7.124], [4.522, 2.18, 11.246], [0.59, 3.215, 10.714], [6.409, 2.52, 7.931], [6.594, 1.3, 8.992], [6.242, 6.45, 7.571], [1.791, 2.978, 9.643], [8.523, 5.543, 8.551], [0.747, 8.343, 10.926], [10.264, 0.127, 6.372], [8.03, 1.261, 9.758], [9.381, 4.251, 14.585], [2.28, 9.48, 14.681], [6.692, 5.269, 12.347], [5.377, 7.431, 12.095], [9.132, 2.937, 6.035], [0.816, 5.0, 5.959], [6.099, 10.469, 8.182], [2.104, 7.982, 10.185], [6.217, 2.586, 6.306], [9.75, 4.507, 8.425], [0.401, 6.864, 11.62], [9.269, 3.171, 7.64], [0.504, 5.069, 7.557], [4.152, 6.164, 6.248], [0.719, 6.55, 5.395], [4.358, 9.282, 10.453], [3.755, 4.588, 6.478], [1.072, 3.217, 15.95], [2.544, 9.824, 8.553], [3.454, 4.271, 8.042], [2.56, 6.278, 12.901], [7.463, 6.754, 8.564], [5.248, 2.624, 12.607], [4.0, 9.442, 13.034], [3.888, 0.28, 6.558], [4.923, 3.544, 5.98], [3.308, 8.696, 9.416], [9.679, 10.195, 7.835], [1.362, 0.74, 20.624], [2.726, 2.442, 22.653], [0.001, 2.434, 22.848], [4.131, 7.683, 23.143], [2.759, 0.685, 24.604], [8.01, 0.686, 24.604], [10.247, 4.284, 19.126], [4.015, 7.26, 14.914], [10.494, 5.93, 22.852], [8.004, 4.184, 24.619], [1.102, 5.877, 18.87], [6.283, 5.607, 19.382], [3.822, 3.911, 17.228], [3.792, 6.05, 19.014], [9.377, 4.18, 23.143], [2.754, 4.182, 24.614], [0.32, 0.679, 24.663], [0.533, 7.9, 17.061], [2.718, 5.928, 22.656], [9.181, 6.267, 19.021], [7.968, 5.928, 22.658], [7.869, 6.118, 20.558], [7.977, 2.444, 22.658], [0.001, 9.428, 22.844], [2.617, 0.816, 16.761], [3.815, 7.676, 21.004], [1.468, 2.433, 24.236], [8.007, 7.681, 24.609], [1.392, 9.56, 18.702], [5.566, 7.688, 24.673], [5.165, 7.585, 19.333], [1.233, 9.734, 16.39], [6.566, 9.357, 18.936], [8.822, 4.237, 20.834], [4.13, 4.184, 23.143], [6.719, 2.436, 24.24], [5.247, 9.433, 22.851], [1.101, 4.124, 11.979], [9.371, 9.245, 19.146], [5.767, 1.001, 17.38], [9.098, 7.694, 21.105], [3.864, 4.167, 20.856], [6.577, 7.709, 20.8], [0.316, 7.682, 24.668], [4.825, 4.187, 19.003], [5.57, 0.684, 24.666], [9.382, 7.679, 23.14], [5.563, 4.184, 24.672], [7.864, 9.347, 20.559], [4.136, 0.686, 23.139], [2.755, 7.681, 24.611], [6.714, 5.934, 24.243], [5.252, 2.437, 22.85], [7.869, 2.292, 20.557], [5.244, 5.936, 22.857], [10.395, 0.557, 19.224], [2.725, 9.432, 22.655], [2.424, 5.944, 20.493], [2.59, 9.473, 20.467], [9.153, 0.588, 20.982], [1.467, 9.429, 24.235], [4.074, 9.426, 19.113], [7.977, 9.432, 22.656], [2.447, 2.464, 20.548], [0.313, 4.18, 24.669], [9.387, 0.681, 23.138], [6.717, 9.433, 24.238], [3.887, 0.688, 21.022], [4.49, 2.119, 14.99], [1.463, 5.928, 24.24], [7.121, 0.596, 14.745], [5.221, 0.666, 19.343], [6.258, 2.801, 19.506], [4.913, 7.847, 15.989], [6.447, 9.771, 11.997], [1.268, 2.671, 18.64], [7.843, 9.438, 16.652], [4.114, 4.611, 14.159], [10.27, 0.416, 17.196], [6.671, 0.599, 20.734], [3.668, 8.735, 14.437], [9.146, 5.242, 12.285], [9.679, 4.277, 17.259], [9.044, 2.11, 15.825], [3.755, 2.204, 19.007], [6.626, 3.688, 14.476], [9.386, 6.674, 12.096], [5.713, 7.677, 17.293], [6.77, 8.818, 17.502], [8.829, 0.221, 15.751], [0.159, 7.654, 18.842], [4.794, 9.427, 15.574], [2.206, 0.144, 12.938], [1.261, 4.16, 20.71], [8.052, 4.065, 13.178], [7.871, 9.305, 12.061], [1.36, 1.365, 13.79], [0.997, 9.526, 11.964], [10.163, 9.787, 14.964], [2.454, 2.628, 17.085], [1.337, 7.759, 20.465], [8.191, 2.492, 12.169], [5.503, 0.652, 15.613], [9.284, 2.322, 19.156], [3.621, 6.032, 14.0]]}, "structure_after_r2SCAN": {"cell_angstrom": [10.5, 10.5, 30.0], "elements": "O Si O O Si O O O O O O O Si Si O O Si Si O O Si O O O O O O Si Si O Si Si O Si Si Si O Si O O O Si Si O O O O O Si Si O O Si Si O O O O O O Si O O O O Si O O O O Si O O O O Hf O O Hf O O O O O O O Hf O O O O O O Hf O O O O Hf O O O Hf Hf O O Hf Hf O O O O O O O O Hf O Hf O Hf Hf O Hf O Hf O Hf O Hf Hf O Hf O O Hf O Hf Hf O O Hf O Hf O Be O O O O O O Be O O O O O Be O Be Nb Nb O Nb O Nb Be O O O Nb O O Nb O Be", "tags": "111010100010011100000100100111111011000101011111000100100001010010110010122222112211112221212122112212111122211111121222122221212111212122211211111111111111111111111111111111111", "positions_angstrom": [[2.366, 5.408, 10.254], [1.686, 5.533, 11.744], [10.374, 1.742, 10.971], [10.174, 3.996, 5.327], [5.074, 3.223, 14.05], [6.128, 1.006, 5.805], [5.497, 1.424, 10.184], [4.032, 7.667, 8.428], [0.287, 7.834, 7.643], [8.171, 8.088, 7.992], [3.261, 1.141, 11.711], [9.475, 1.37, 5.718], [5.433, 10.312, 6.699], [2.946, 4.056, 9.549], [9.932, 8.562, 9.975], [8.894, 10.334, 11.928], [9.619, 8.668, 8.393], [2.504, 10.096, 6.961], [2.319, 4.42, 5.705], [2.261, 8.677, 6.159], [0.765, 8.012, 6.098], [6.886, 6.821, 10.065], [1.303, 0.606, 6.588], [10.314, 9.224, 5.488], [8.134, 7.576, 12.166], [5.412, 8.695, 6.382], [7.575, 3.194, 5.629], [9.873, 3.197, 15.86], [5.073, 8.942, 11.892], [4.089, 3.502, 10.525], [6.774, 6.664, 11.679], [8.828, 1.239, 11.198], [10.044, 4.159, 9.945], [4.936, 7.294, 7.124], [4.505, 2.112, 11.242], [0.577, 3.146, 10.668], [6.409, 2.52, 7.931], [6.594, 1.3, 8.992], [6.242, 6.45, 7.571], [1.771, 2.925, 9.588], [8.523, 5.543, 8.551], [0.726, 8.255, 10.901], [10.264, 0.127, 6.372], [8.027, 1.228, 9.753], [9.345, 4.058, 14.626], [2.247, 9.19, 14.653], [6.708, 5.194, 12.322], [5.378, 7.356, 12.113], [9.132, 2.937, 6.035], [0.816, 5.0, 5.959], [6.099, 10.469, 8.182], [2.033, 7.897, 10.086], [6.217, 2.586, 6.306], [9.75, 4.507, 8.425], [0.394, 6.78, 11.616], [9.269, 3.171, 7.64], [0.504, 5.069, 7.557], [4.152, 6.164, 6.248], [0.719, 6.55, 5.395], [4.235, 9.21, 10.538], [3.755, 4.588, 6.478], [1.028, 2.975, 15.966], [2.544, 9.824, 8.553], [3.454, 4.271, 8.042], [2.549, 6.136, 12.898], [7.463, 6.754, 8.564], [5.267, 2.532, 12.592], [4.098, 9.393, 13.132], [3.888, 0.28, 6.558], [4.923, 3.544, 5.98], [3.259, 8.661, 9.406], [9.679, 10.195, 7.835], [1.221, 0.404, 20.607], [2.544, 2.094, 22.652], [-0.182, 2.086, 22.847], [3.948, 7.336, 23.142], [2.576, 0.338, 24.603], [7.828, 0.338, 24.604], [10.123, 3.942, 19.125], [4.028, 7.05, 14.875], [10.312, 5.583, 22.851], [7.822, 3.837, 24.618], [0.996, 5.526, 18.85], [6.165, 5.268, 19.37], [3.772, 3.577, 17.221], [3.672, 5.709, 19.014], [9.195, 3.833, 23.143], [2.572, 3.835, 24.613], [0.137, 0.331, 24.662], [0.469, 7.571, 17.037], [2.535, 5.58, 22.655], [9.078, 5.923, 19.032], [7.785, 5.581, 22.657], [7.743, 5.774, 20.542], [7.794, 2.097, 22.657], [-0.182, 9.081, 22.843], [2.485, 0.507, 16.753], [3.672, 7.333, 20.999], [1.286, 2.086, 24.235], [7.824, 7.334, 24.608], [1.272, 9.21, 18.709], [5.383, 7.341, 24.672], [5.042, 7.238, 19.303], [1.152, 9.406, 16.312], [6.466, 9.087, 18.917], [8.676, 3.889, 20.841], [3.948, 3.837, 23.142], [6.536, 2.089, 24.239], [5.064, 9.085, 22.85], [1.098, 4.016, 11.958], [9.251, 8.867, 19.14], [5.697, 0.765, 17.39], [8.936, 7.35, 21.117], [3.725, 3.825, 20.852], [6.439, 7.376, 20.759], [0.133, 7.334, 24.667], [4.721, 3.849, 18.998], [5.388, 0.337, 24.665], [9.2, 7.332, 23.139], [5.381, 3.837, 24.671], [7.73, 9.008, 20.549], [3.954, 0.339, 23.138], [2.572, 7.334, 24.61], [6.532, 5.586, 24.242], [5.069, 2.09, 22.85], [7.748, 1.943, 20.556], [5.061, 5.589, 22.856], [10.262, 0.181, 19.209], [2.542, 9.084, 22.654], [2.293, 5.596, 20.484], [2.468, 9.136, 20.455], [9.015, 0.224, 20.977], [1.284, 9.081, 24.235], [3.96, 9.09, 19.111], [7.794, 9.084, 22.655], [2.307, 2.126, 20.532], [0.13, 3.833, 24.669], [9.205, 0.333, 23.137], [6.534, 9.086, 24.237], [3.744, 0.35, 21.015], [4.499, 1.892, 14.959], [1.28, 5.581, 24.239], [7.074, 0.379, 14.717], [5.112, 0.341, 19.335], [6.13, 2.464, 19.542], [4.883, 7.602, 15.983], [6.459, 9.681, 11.89], [1.173, 2.38, 18.635], [7.715, 9.183, 16.608], [4.062, 4.405, 14.198], [10.154, 0.05, 17.181], [6.533, 0.264, 20.752], [3.679, 8.542, 14.452], [9.172, 5.182, 12.414], [9.557, 3.892, 17.274], [9.099, 1.784, 15.687], [3.626, 1.866, 18.993], [6.603, 3.567, 14.5], [9.395, 6.603, 12.144], [5.642, 7.371, 17.297], [6.678, 8.539, 17.49], [8.779, -0.086, 15.695], [0.072, 7.31, 18.804], [4.753, 9.193, 15.654], [2.268, -0.013, 12.935], [1.117, 3.822, 20.727], [8.027, 3.974, 13.19], [7.884, 9.232, 12.001], [1.425, 1.139, 13.875], [1.025, 9.416, 11.956], [10.1, 9.443, 14.918], [2.375, 2.321, 17.092], [1.205, 7.413, 20.444], [8.192, 2.432, 12.154], [5.476, 0.417, 15.608], [9.174, 1.96, 19.168], [3.592, 5.829, 13.986]]}, "run_times": ["melt and quench of 2 cells with the learned potential PET-MAD, 64 runs (177 atoms): 2,100 to 5,420 s each on 4 vCPUs (AMD EPYC, Intel Xeon).", "r²SCAN relaxation, 127 runs (177 atoms): 115 to 738 s each on 16 vCPUs (AMD EPYC, Intel Xeon).", "HSE06 single point, 4 runs (177 atoms): 435 to 541 s each on 16 vCPUs (AMD EPYC)."]}